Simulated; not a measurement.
{"formula": "La2Mg4IrPt", "space_group": "Amm2", "property": "optical response and colour of a metal", "method": {"name": "r²SCAN", "program": "dft", "known_error": "In our tests on 21 metals, its reflectance near 633 nm missed the measured one by 4 percentage points in the median, but by 19 to 28 in copper, TiN and AuAl₂, and in an earlier test by 38 in VN."}, "notes": ["The spectrum is that of independent particles, without local fields or spin–orbit coupling. The free electrons' damping isn't calculated, but taken as 0.1 eV. The transitions between bands are smeared by 0.1 eV, and their lifetimes, which would smooth peaks and dips, are left out.", "A reflectance is a flat surface's at normal incidence, and the colour is that of its mirror reflection in daylight. They and ε are means over polarisations. The film is free-standing and has that mean ε, and the sunlight is AM1.5G. The sphere is far smaller than the wavelength, and a value for a range is a mean over photon energy.", "r²SCAN misplaces the f levels of La, so the transitions from or to them are unreliable.", "The lowest plasmon is taken as the first energy at which ε₁ rises through zero with an ε₂ under 2, or under 5 if that zero is sharp. The strongest peak of energy loss can lie far higher. Over 8 eV ε₁ often grazes zero, so the plasmon can be many eV wide, and another zero could have counted. Its energy hasn't been tested against measurement."], "structure": {"cell": {"a": 8.397, "b": 4.238, "c": 10.427}, "sites": [["La", "2a", 0, 0, 0], ["La", "2b", 0.5, 0, 0.1245], ["Mg", "4c", 0.1916, 0, 0.7207], ["Mg", "4c", 0.3028, 0, 0.4055], ["Ir", "2a", 0, 0, 0.2897], ["Pt", "2b", 0.5, 0, 0.8368]], "relaxed_in": "r²SCAN", "starting_structure": "a calculated one from the Open Quantum Materials Database"}, "values": {"unscreened_plasma_energy_of_free_electrons_eV": 3.06, "least_unscreened_plasma_energy_over_polarisations_eV": 2.16, "polarisation_of_plasmon_and_onset": "along b", "lowest_plasmon_eV": 11.79, "interband_onset_eV": null, "reflectance_percent": {"450 nm": 52, "550 nm": 54, "633 nm": 54, "650 nm": 54}, "permittivity_at_633_nm": {"ε1": -0.75, "ε2": 20}, "interband_ε2": {"0.5 eV": 62, "0.75 eV": 45, "1 eV": 27, "1.25 eV": 22, "1.5 eV": 21, "2 eV": 19, "3 eV": 13, "5 eV": 5.1}, "plasmonic_quality_−ε1/ε2_at_633_nm": 0.04, "colour_CIELAB": {"L*": 78, "a*": 0, "b*": 2, "C*": 2}, "sunlight_absorbed_by_an_opaque_piece_percent": 42, "daylight_through_a_10_nm_film_percent": 26, "width_of_hyperbolic_range_eV": 0.0, "absorption_of_a_small_sphere_in_water_um2_per_um3": {"400 to 700 nm": 18, "700 to 1350 nm": 6.2}, "mean_interband_ε2_from_800_to_2500_nm": 33}, "ground_state": {"method": "r²SCAN", "program": "dft", "energy_above_hull_meV_per_atom": 1, "magnetic_order": "none"}, "notes_on_the_results": {"notes": ["The free electrons' plasma energy is 3.06 eV (3.0 along a, 3.8 along b and 2.2 along c). The plasmon is given for light polarised along b, where the crystal conducts best. With the transitions between bands, the lowest plasmon lies at 11.79 eV, where that polarisation's ε₁ rises through zero and ε₂, with the free electrons' part, is 0.92.", "For light polarised along b, the ε₂ of the transitions between bands is already over 1 at 0.3 eV, the lowest energy that is looked at, so no onset is given. A clear window, in which it stays under 1 just above the plasmon, is looked for only where the plasmon lies under 5 eV.", "At 633 nm, by axis, ε is −1.7 + 15i along a, −2.6 + 20i along b and 2.1 + 24i along c. Depending on the polarisation, it reflects 52% along a, 56% along b and 55% along c, a contrast of 4 points.", "The absorption of a small sphere of it in water has no strong, clear peak between 0.5 and 5 eV, but rises to 99 μm² per μm³ by 5 eV. The sphere's plasmon needs ε₁ near −3.5 and a small ε₂.", "From 0.94 eV to 2.04 eV, ε₁ is negative for one polarisation and positive for another, and that is the widest of several such stretches. But to count as hyperbolic it has to be larger in size than ε₂ in both, and no such range is 0.05 eV wide. Within that stretch it comes nearest at 1.23 eV, where ε is −5.5 + 23i along a, −6.0 + 20i along b and 7.6 + 25i along c."]}, "run_times": {"this_property": ["r²SCAN single point with independent-particle optics (8 atoms, 400 k-points, 200-point k-mesh for the optics, 137 bands, k·p interpolation between the k-points): 2.3 min on 4 vCPUs (AMD EPYC)."]}}